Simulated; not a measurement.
{"formula": "CoFeS2", "space_group": "Aem2", "property": "one free layer's structure and bands, and the energy to peel it off the crystal", "method": {"name": "r²SCAN+rVV10, with HSE06 for the gap that is marked so", "program": "dft", "known_error": "Layers with moments or a Hubbard U are all but untested against measurement, and in our tests of r²SCAN+rVV10 on others its exfoliation energies lay within the wide scatter of measurements for three crystals and 35% under the one measurement for a fourth, the gaps of 11 monolayers were on average a fifth narrower than tunnelling spectra give on a substrate (which itself narrows them), and the ionisation energies of three dichalcogenides were within 0.15 eV of the usual values on a substrate, so that with the narrow gaps their affinities came out 0.4 to 0.6 eV too large, while wide-gap BN's ionisation energy was 1.5 eV too small. Those tests were all without HSE06."}, "notes": ["The gap is called direct or indirect in the zone of the layer's magnetic cell.", "X lies along the layer's a, and Y along its b.", "The layer is polar, so its ionisation energies and affinities are for its lower face and then its upper one, by the heights in its structure.", "The layer's values leave out spin–orbit coupling.", "The free layer keeps the order of spins that it has within the crystal, and no other was tried.", "The shortest contact between the crystal's layers is S–S.", "The layer was relaxed with about 14 Å of vacuum between its images, keeping its symmetry, and wasn't tested for distortions or unstable vibrations. Its cell is converged to about 0.3% by its stress, with any steps made between relaxations in fixed cells.", "The space group and the ground state are the bulk crystal's, as are the sizes of the errors in the later notes, though their warnings about the method hold for the layer too.", "The remaining notes are on the crystal's structure and ground state.", "r²SCAN's large moments can open a gap in a chalcogenide or pnictide of Fe, Co or Ni that is really a metal, as FeSe is, though a real gap may also be over twice as wide.", "r²SCAN+rVV10 can choose the wrong magnetic order, or give one to a crystal that really has none."], "caution": "Some of these results are doubtful; see the notes after them.", "values": {"exfoliation_energy_meV_per_Å2": 22.4, "exfoliation_energy_meV_per_atom": 79, "layer_band_gap_eV": 0.79, "layer_gap_is_direct": null, "layer_least_direct_gap_eV": 0.83, "layer_least_direct_gap_at": "a point 0.2 of the way from Γ to X", "layer_band_gap_hse06_eV": 1.99, "layer_ionisation_energy_eV": [5.64, 5.47], "layer_electron_affinity_eV": [4.85, 4.68], "layer_step_in_vacuum_level_eV": 0.17, "layer_magnetic_order": "antiferromagnetic", "layer_thickness_between_outermost_nuclei_Å": 2.61, "layer_strain_when_freed_percent": {"least": -0.8, "greatest": -0.1}, "layer_spacing_in_the_crystal_Å": 5.04, "shortest_contact_between_layers_Å": 3.59}, "structure": {"free_layer": {"layer_group_in_its_standard_setting": "pma2", "cell": {"a": 7.294, "b": 7.619, "gamma": 90.0}, "columns": ["element", "x", "y", "height_Å", "moment_within_its_sphere_μB"], "atoms": [["Co", 0.0, 0.0, 0.102, -1.76], ["Co", 0.0, 0.5, 0.102, -1.76], ["Co", 0.5, 0.0, 0.102, 1.76], ["Co", 0.5, 0.5, 0.102, 1.76], ["Fe", 0.2444, 0.25, -0.081, -3.09], ["Fe", 0.2556, 0.75, -0.081, 3.09], ["Fe", 0.7444, 0.25, -0.081, 3.09], ["Fe", 0.7556, 0.75, -0.081, -3.09], ["S", 0.25, 0.0, -1.305, 0.0], ["S", 0.25, 0.5, -1.305, 0.0], ["S", 0.75, 0.0, -1.305, 0.0], ["S", 0.75, 0.5, -1.305, 0.0], ["S", 0.0096, 0.75, 1.305, -0.07], ["S", 0.4904, 0.25, 1.305, 0.07], ["S", 0.5096, 0.75, 1.305, 0.07], ["S", 0.9904, 0.25, 1.305, -0.07]], "relaxed_in": "r²SCAN+rVV10"}, "bulk_crystal": {"cell": {"a": 3.65, "b": 7.683, "c": 10.077}, "sites": [["Co", "4a", 0, 0, 0], ["Fe", "4c", 0.4898, 0.25, 0.0198], ["S", "4b", 0.5, 0, 0.1389], ["S", "4c", 0.017, 0.25, 0.3834]], "relaxed_in": "r²SCAN+rVV10", "starting_structure": "a calculated one from the Alexandria database"}}, "ground_state": {"method": "r²SCAN+rVV10", "program": "dft", "energy_above_hull_meV_per_atom": 65, "magnetic_order": "antiferromagnetic"}, "notes_on_the_results": {"notes": ["The layer's gap comes out indirect, with its valence top at a point 0.6 of the way from Γ to X and its conduction bottom at Γ, but by under 0.1 eV, too little for the method to settle.", "In HSE06, by the DFT code, at the same positions and without spin–orbit coupling or a dipole correction, the layer's gap is 1.99 eV. The crystal's gap in HSE06 is 1.90 eV.", "The cell given is the layer's magnetic one, with 2 times the area of its chemical cell.", "The remaining notes are on the crystal's structure and ground state.", "The crystal's relaxation began in space group P-4m2 with 4 atoms in the primitive cell, and didn't keep that symmetry."]}, "run_times": {"this_property": ["r²SCAN+rVV10 single point, 7 runs (16 atoms, spin-polarised): from 13 s (20 k-points, cell with vacuum) to 25 s (160 k-points) on 16 vCPUs (AMD EPYC), summing to 2.4 min.", "r²SCAN+rVV10 relaxation in a fixed cell, 4 runs (16 atoms, 20 k-points, spin-polarised, cell with vacuum): from 18 s (4 steps) to 23 s (5 steps) on 16 vCPUs (AMD EPYC), summing to 82 s.", "r²SCAN+rVV10 single point with band energies, 2 runs (16 atoms, 20 k-points, spin-polarised, cell with vacuum): 60 s (bands at 28 k-points) and 87 s (bands at 57 k-points) on 16 vCPUs (AMD EPYC).", "HSE06 single point with band energies (16 atoms, 8 k-points, bands at 3 k-points, spin-polarised, cell with vacuum): 87 s on 32 vCPUs (AMD EPYC).", "HSE06 single point with band energies (16 atoms, 36 k-points, bands at 9 k-points, spin-polarised): 91 s on 16 vCPUs (AMD EPYC).", "Together these used 2.8 vCPU-hours."]}}